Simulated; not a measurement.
{"formula": "Ge5TeSe4", "space_group": "C2/m", "property": "orbital make-up of the electronic states", "method": {"name": "r²SCAN, with Löwdin's projections of the states", "program": "our DFT code", "known_error": "In our tests on 61 crystals, our DFT code and VASP agreed within 0.05 eV on a centre and 1 point on a share nine times in ten, but another choice of orbitals often changes a share by 10 to 60% of itself, and typically moves a centre by 0.1 eV, or by 0.3 for an early metal's d and 0.7 for a metal's p."}, "notes": ["Our DFT code projects the states on free atoms' orbitals, made orthogonal by Löwdin's method, and our own script averages over energy, so counts and shares are approximate.", "A shell's centre is the mean energy of the middle 80% of its filled states, over all its element's atoms, and its marks are the means around their 10% and 90% points. Its count includes its share of the bonds, so a formally empty shell has one too.", "Energies are from the valence-band top, and states are counted down to −17 eV. A shell may have gaps between its marks, so its centre is a mean and needn't be a level. Weight in a distant band can pull a mark far out, and the centre too.", "The shares of the highest filled and the lowest empty state are means over any states that are degenerate with them. Those within 0.3 eV can differ, since a flatter band nearby can outweigh that state.", "The rest of the states lies in shells that aren't named, such as most elements' outer s, or in no orbital, as between the atoms.", "These states are calculated without spin–orbit coupling, which would split Se 4p and Te 5p, and could mix or swap the make-up of the band edges.", "The remaining notes are on the crystal's structure and ground state.", "The ground state's two gaps alone don't show whether spin–orbit coupling has inverted the bands."], "caution": "The crystal's structure or ground state is in some doubt; see the notes after the results.", "values": {"filled_shells": {"Ge 4s": {"electrons_per_atom": 1.9, "centre_eV": -7.72, "lower_mark_eV": -11.2, "upper_mark_eV": -1.7}, "Ge 4p": {"electrons_per_atom": 2.0, "centre_eV": null, "lower_mark_eV": null, "upper_mark_eV": -1.8}, "Te 5s": {"electrons_per_atom": 1.7, "centre_eV": -11.95, "lower_mark_eV": -13.0, "upper_mark_eV": -7.1}, "Te 5p": {"electrons_per_atom": 4.1, "centre_eV": -3.61, "lower_mark_eV": -8.1, "upper_mark_eV": -1.3}, "Se 4p": {"electrons_per_atom": 4.3, "centre_eV": -3.76, "lower_mark_eV": -7.8, "upper_mark_eV": -1.5}}, "shares_within_0.3_eV_of_the_valence_band_top_percent": {"Se 4p": 34, "Ge 4s": 27, "Ge 4p": 23, "Te 5p": 10, "Te 5s": 1, "the rest": 5}, "shares_within_0.3_eV_of_the_conduction_band_bottom_percent": {"Ge 4p": 80, "Se 4p": 3, "Te 5s": 2, "Ge 4s": 1, "Te 5p": 1, "the rest": 13}, "shares_of_the_highest_filled_state_percent": {"Se 4p": 46, "Ge 4s": 36, "Te 5p": 12, "Ge 4p": 4, "the rest": 3}, "shares_of_the_lowest_empty_state_percent": {"Ge 4p": 73, "Te 5s": 5, "Ge 4s": 1, "Se 4p": 1, "the rest": 21}}, "structure": {"cell": {"a": 13.344, "b": 4.028, "c": 9.889, "beta": 119.41}, "sites": [["Ge", "2a", 0, 0, 0], ["Ge", "4i", 0.2057, 0, 0.8047], ["Ge", "4i", 0.4012, 0, 0.6166], ["Te", "2c", 0, 0, 0.5], ["Se", "4i", 0.2017, 0, 0.2914], ["Se", "4i", 0.406, 0, 0.1058]], "relaxed_in": "r²SCAN", "starting_structure": "a calculated one from the Alexandria database"}, "ground_state": {"method": "r²SCAN", "program": "our DFT code", "energy_above_hull_meV_per_atom": 104, "magnetic_order": "none"}, "notes_on_the_results": {"notes": ["Part of Ge 4p lies far down, among the s bands, which pull its lower mark down to −12.7 eV, and can pull its centre too, which comes out at −4.77 eV, so neither is given as a value.", "The remaining notes are on the crystal's structure and ground state.", "In r²SCAN, a gap as narrow as this crystal's is often half the real one, or less."]}, "run_times": {"this_property": ["Our DFT code, r²SCAN single point with density of states (10 atoms, 8×8×8 k-mesh, 15×15×15 k-mesh for the density of states): 84 s on 16 vCPUs (AMD EPYC)."]}}